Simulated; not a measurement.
{"formula": "MgRuSn", "space_group": "I4mm", "property": "optical response and colour of a metal", "method": {"name": "r²SCAN", "program": "dft", "known_error": "In our tests on 21 metals, its reflectance near 633 nm missed the measured one by 4 percentage points in the median, but by 19 to 28 in copper, TiN and AuAl₂, and in an earlier test by 38 in VN."}, "notes": ["The spectrum is that of independent particles, without local fields or spin–orbit coupling. The free electrons' damping isn't calculated, but taken as 0.1 eV. The transitions between bands are smeared by 0.1 eV, and their lifetimes, which would smooth peaks and dips, are left out.", "A reflectance is a flat surface's at normal incidence, and the colour is that of its mirror reflection in daylight. They and ε are means over polarisations. The film is free-standing and has that mean ε, and the sunlight is AM1.5G. The sphere is far smaller than the wavelength, and a value for a range is a mean over photon energy."], "caution": "Some of these results are doubtful; see the notes after them.", "structure": {"cell": {"a": 3.346, "c": 9.168}, "sites": [["Mg", "2a", 0, 0, 0], ["Ru", "2a", 0, 0, 0.3424], ["Sn", "2a", 0, 0, 0.6883]], "relaxed_in": "r²SCAN", "starting_structure": "a calculated one from the Open Quantum Materials Database"}, "values": {"unscreened_plasma_energy_of_free_electrons_eV": null, "polarisation_of_plasmon_and_onset": "none, as they are those of the mean ε", "lowest_plasmon_eV": null, "interband_onset_eV": 0.45, "reflectance_percent": {"450 nm": 50, "550 nm": 56, "633 nm": 55, "650 nm": 53}, "permittivity_at_633_nm": {"ε1": 31, "ε2": 25}, "interband_ε2": {"0.5 eV": 1.8, "0.75 eV": 9.4, "1 eV": 11, "1.25 eV": 9.7, "1.5 eV": 9.1, "2 eV": 28, "3 eV": 17, "5 eV": 12}, "colour_CIELAB": {"L*": 79, "a*": -2, "b*": 5, "C*": 5}, "sunlight_absorbed_by_an_opaque_piece_percent": 51, "daylight_through_a_10_nm_film_percent": 14, "width_of_hyperbolic_range_eV": 0.0, "absorption_of_a_small_sphere_in_water_um2_per_um3": {"400 to 700 nm": 9.0, "700 to 1350 nm": 1.8}, "mean_interband_ε2_from_800_to_2500_nm": 9.0}, "ground_state": {"method": "r²SCAN", "program": "dft", "energy_above_hull_meV_per_atom": 18, "magnetic_order": "none"}, "notes_on_the_results": {"notes": ["In this method it is a semimetal, whose few free carriers depend on how the Fermi level is smeared. Their plasma energy comes out about 1.2 eV (1.0 across c and 1.4 along c), which is too rough to count as a value, and the plasmon gets none either.", "Up to 8 eV, the mean ε₂ of the transitions between bands has local peaks of 13 at 0.9 eV, 30 at 2.2 eV and 20 at 4.4 eV. It first reaches 1 at 0.45 eV.", "The absorption of a small sphere of it in water has no strong, clear peak between 0.5 and 5 eV, but rises to 44 μm² per μm³ by 5 eV. The sphere's plasmon needs ε₁ near −3.5 and a small ε₂.", "From 5.22 eV to 5.45 eV, ε₁ is negative for one polarisation and positive for another, and that is the widest of several such stretches. But to count as hyperbolic it has to be larger in size than ε₂ in both, and no such range is 0.05 eV wide. Within that stretch it comes nearest at 5.36 eV, where ε is −2.0 + 12i across c and 1.5 + 12i along c.", "The remaining notes are on the crystal's structure and ground state.", "The crystal lies 18 meV per atom above another structure of this formula, one from OQMD in space group P4/nmm.", "Spin–orbit coupling takes the ground state's density of states at the Fermi level from 0.09 to 0.07 per eV per atom."]}, "run_times": {"this_property": ["r²SCAN single point with independent-particle optics (3 atoms, 1,125 k-points, 42 bands, k·p interpolation between the k-points): 31 s on 4 vCPUs (Intel Xeon)."]}}